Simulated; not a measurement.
{"formula": "MgHfPt2Al2", "space_group": "P-3m1", "property": "Bader charges", "method": {"name": "r²SCAN, with Bader's analysis of the density", "program": "our DFT code", "known_error": "In our tests on over 100 crystals, our DFT code's and VASP's mean charges of an element differed by 0.01 e in the median, and by about 0.3 e at most, in perchlorates, where our DFT code's match a calculation with all the electrons."}, "notes": ["A Bader charge is not an oxidation state: in a salt it's usually smaller, and in an alloy it also counts how the atoms share the space.", "Our own script averages the atoms' charges, and gives any maximum of the density on a bond between two like atoms of a non-metal or metalloid to those atoms.", "Electrons between the atoms, as in an electride, count as an atom's unless the density has a maximum there.", "The values leave out spin–orbit coupling."], "values": {"mean_charges_e": {"Mg": 1.61, "Hf": 1.68, "Pt": -3.33, "Al": 1.68}, "mean_basin_volumes_Å3": {"Mg": 5.3, "Hf": 13.9, "Pt": 32.2, "Al": 7.8}}, "structure": {"cell": {"a": 4.377, "c": 5.972}, "sites": [["Mg", "1a", 0, 0, 0], ["Hf", "1b", 0, 0, 0.5], ["Pt", "2d", "1/3", "2/3", 0.2546], ["Al", "2d", "1/3", "2/3", 0.779]], "relaxed_in": "r²SCAN", "starting_structure": "a calculated one from the Alexandria database"}, "ground_state": {"method": "r²SCAN", "program": "our DFT code", "energy_above_hull_meV_per_atom": 80, "magnetic_order": "none"}, "run_times": {"this_property": ["Our DFT code, r²SCAN single point with Bader charges (6 atoms, 972 k-points): 25 s on 4 vCPUs (AMD EPYC)."]}}